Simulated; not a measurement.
{"formula": "FeCoAl2", "space_group": "I4/mmm", "property": "plasma frequency and Fermi velocity", "method": {"name": "r²SCAN", "program": "The DFT code and BoltzTraP2 26.3.1", "known_error": "In our tests on 28 metals, its plasma frequencies missed the measured ones by 13% in the median and were mostly too high, most of all in the magnets Fe and FeSn, at 1.7 and 2.6 times the measured."}, "notes": ["BoltzTraP2 interpolated the bands from 196 irreducible k-points. The sums over the Fermi surface are at 300 K, without spin–orbit coupling. The plasma frequency is Drude's, unscreened. All electrons are taken to have one mean free path λ, which isn't calculated. Correlations that make electrons heavier are left out.", "These are the figures of the magnetic order that is given, and can change much with that order.", "The remaining notes are on the crystal's structure and ground state.", "r²SCAN puts the magnetic metals Cr, Fe and Co too low in energy beside many of their compounds, so one that has been made can seem unstable, most of all where that element is among its competing phases.", "r²SCAN can give a metal moments that are too large, or that the real one lacks, and can choose the wrong order."], "caution": "The crystal's structure or ground state is in some doubt; see the notes after the results.", "values": {"plasma_frequency_eV": 3.5, "rms_fermi_velocity_1e5_m_per_s": 5.12, "resistivity_times_mean_free_path_1e-16_ohm_m2": 20.9, "lowest_plasma_frequency_eV": 3.41, "highest_plasma_frequency_eV": 3.69, "resistivity_times_mean_free_path_along_best_axis_1e-16_ohm_m2": 20.4, "resistivity_times_mean_free_path_along_worst_axis_1e-16_ohm_m2": 21.1}, "structure": {"cell": {"a": 3.921, "c": 6.2}, "sites": [["Fe", "2a", 0, 0, 0], ["Co", "2b", 0, 0, 0.5], ["Al", "4d", 0, 0.5, 0.25]], "relaxed_in": "r²SCAN", "starting_structure": "a calculated one from the Open Quantum Materials Database"}, "ground_state": {"method": "r²SCAN", "program": "dft", "energy_above_hull_meV_per_atom": 25, "magnetic_order": "antiferromagnetic"}, "notes_on_the_results": {"notes": ["The plasma frequency is 3.41 eV in the ab plane and 3.69 along c, with a root mean square of 3.50. On their own k-mesh, these sums have 0.21 states per eV and atom at the Fermi level.", "The resistivity times λ is 21.1 × 10⁻¹⁶ Ω m² in the ab plane and 20.4 along c, with a harmonic mean of 20.9.", "The remaining notes are on the crystal's structure and ground state.", "The crystal's relaxation began in space group Fm-3m with 4 atoms in the primitive cell, and didn't keep that symmetry.", "Another structure of this formula, one built by analogy with a form of CoNiAl₂, in space group P4/mmm, lies 10 meV per atom below the crystal.", "Against the structure on which the magnetic orders were first compared, the lowest one's relaxation strains the crystal by up to 8.7%."]}, "run_times": {"this_property": ["r²SCAN single point with band energies, 3 runs (8 atoms, 968 k-points, spin-polarised): from 7 s (bands at 84 k-points) to 12 s (bands at 320 k-points) on 16 vCPUs (AMD EPYC), summing to 30 s.", "BoltzTraP2, band interpolation and Boltzmann transport, 2 runs (8 atoms, 12 bands): 8 s (84 irreducible k-points) and 9 s (196 irreducible k-points) on 4 vCPUs (AMD EPYC).", "Together these used 9.1 vCPU-minutes."]}}